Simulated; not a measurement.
{"material": "amorphous SiO₂/largely crystalline HfO₂ with an oxide layer of 75% Sn and 25% Ge", "family": "dipole layers between amorphous silica and largely crystalline hafnia", "design": {"dopant": "Sn", "codopant": "Ge", "share": 25}, "added_cations_1e14_per_cm2": {"Ge": 1.81, "Sn": 5.44}, "method": "Learned potentials made this structure. NEP89 quenched the two films, and PET-MAD relaxed them, and then, with every mass set to 25 u, melted the middle of the stack at 5000 K, held it at 3200 K for 4.5 ps, cooled it to 1400 K in 9 ps and then to 100 K, and relaxed it. r²SCAN at 500 eV (PAW, Γ point, dipole correction) then relaxed it for up to 12 steps, towards 0.12 eV/Å. Atoms tagged 0 stayed where the potentials put them, and those tagged 2 moved as one body. The undoped stacks' and crystalline oxides' values were calculated beforehand in the DFT code, with the same PAW files. A threshold shift is the vacuum step of a blank, which is the same stack with a layer of HfO₂, less this stack's.", "check_against_measurements": "This method missed its check: for six elements, differences between mean shifts were 0.32 V off, where 0.25 was allowed and predicting no change gives 0.44. That supports a large change's direction, and not its size. The other quantities are unchecked. No measured shift was compared for Ge. No measured shift was compared for Sn.", "limits": "There is no silicon channel, gate metal or fixed charge, and the layer was put at the interface by hand. The potentials have no explicit long-range electrostatics. PET-MAD's energies favour large dipoles more than r²SCAN's do, so it probably exaggerates differences between layers. The slab's free faces can set its gap. The melt's height is fixed by an assumed volume for each oxide, which the added thickness mostly repeats.", "note": "This is one small glass. Its step scatters from glass to glass by 0.6 to 1.2 V, depending on the layer, so only the mean of many is a prediction. A state's shares are as the DFT code divides it among the atoms, and another division would give other shares.", "zero_of_the_shifts": "The blank only adds HfO₂ to HfO₂, which should shift nothing, yet its vacuum step lies 0.26 ± 0.05 V from that of the stack with no layer, for an unknown cause. So the zero of these shifts is unsure by about that much, and those from the blank were mostly more negative than the measured ones.", "threshold_shift_of_all_cells_V": {"mean": 0.03, "standard_error": 0.074, "cells": 123, "mean_from_the_stack_with_no_layer": 0.295}, "r2SCAN": {"vacuum_step_hafnia_less_silica_eV": -2.009, "slab_gap_eV": 3.195, "highest_filled_state_shares": {"O": 0.96, "Si": 0.0, "Hf": 0.04, "Sn": 0.0, "Ge": 0.0}, "lowest_empty_state_shares": {"O": 0.59, "Si": 0.03, "Hf": 0.06, "Sn": 0.3, "Ge": 0.02}, "threshold_shift_V": 1.01, "largest_force_left_eV_per_angstrom": 0.082, "dopants": {"Ge": {"effective_coordination_number": 4.73, "oxygen_bond_angstrom": 1.841, "share_of_its_oxygens_on_Si": 0.22, "share_of_its_oxygens_on_Hf": 0.67}, "Sn": {"effective_coordination_number": 4.76, "oxygen_bond_angstrom": 2.01, "share_of_its_oxygens_on_Si": 0.39, "share_of_its_oxygens_on_Hf": 0.43}}, "Si_O_Si_bridges": 40, "oxygens_on_one_Si": 16, "O_O_bonds": 0}, "structure_from_the_learned_potentials": {"cell_angstrom": [10.5, 10.5, 30.0], "elements": "O O Si Si Si Si O Si O O O Si O O O O O O O O Si Si Si Si O O O O O O O Si O O O O O O Si O Si O O O Si Si Si Si O O Si Si Si O O O Si O O O O O O Si Si Si O O O O O O Hf O O O Hf O Hf O O Hf Hf O Hf O O O O Hf O Hf Hf O O O O O O O O O O O O O O O O Hf O O Hf Hf O Hf O O O O Hf Hf Hf O Hf Hf Hf Hf O O O O O O Hf O O O O Hf Hf O O Hf Sn O O O Sn O O O O Sn O Sn O O O Sn Ge O Sn Ge O O O O", "tags": "010000111110011101010010010000100010011011011011111011111011000100110000112111222221222122211122112221212111111212222112121212211211222112112121111111111111111111111111", "positions_angstrom": [[1.488, 1.186, 7.267], [3.754, 1.079, 10.671], [5.208, 3.607, 6.611], [2.001, 6.512, 8.832], [0.108, 1.765, 7.961], [2.524, 10.424, 7.041], [0.106, 3.33, 11.585], [7.727, 0.905, 11.993], [3.55, 2.46, 12.943], [0.752, 0.198, 14.841], [7.173, 2.367, 12.435], [10.142, 4.735, 8.261], [2.964, 9.984, 8.56], [7.228, 10.149, 12.953], [5.218, 9.39, 10.005], [8.373, 7.37, 16.998], [0.076, 7.246, 5.467], [8.274, 7.762, 13.517], [6.92, 10.474, 6.48], [3.271, 10.303, 13.043], [5.449, 0.636, 6.813], [6.545, 5.991, 6.753], [3.304, 3.233, 14.366], [3.738, 6.014, 6.476], [5.057, 3.62, 8.227], [6.652, 3.832, 10.255], [7.717, 6.801, 5.997], [5.443, 2.107, 6.134], [2.614, 6.814, 5.643], [1.752, 9.341, 6.109], [2.12, 7.178, 10.29], [5.653, 4.68, 9.291], [9.348, 0.839, 7.452], [1.266, 7.563, 7.836], [7.452, 8.449, 11.008], [9.539, 5.99, 7.441], [3.376, 6.123, 8.061], [5.687, 7.776, 12.828], [9.821, 4.69, 11.221], [9.103, 8.836, 6.582], [7.136, 8.518, 12.611], [0.168, 1.644, 9.572], [10.342, 3.314, 7.481], [9.349, 1.0, 11.869], [7.027, 3.884, 11.839], [9.23, 7.217, 6.397], [3.021, 1.125, 12.158], [5.554, 5.032, 15.679], [4.617, 5.497, 10.228], [9.322, 4.599, 9.661], [0.11, 1.768, 11.198], [4.172, 0.146, 9.438], [1.601, 6.882, 11.827], [8.432, 4.703, 12.065], [0.283, 5.914, 11.682], [1.174, 8.213, 12.628], [6.155, 10.432, 15.968], [7.96, 9.428, 8.677], [1.441, 1.145, 11.828], [7.166, 0.567, 10.52], [6.523, 4.466, 6.185], [3.907, 4.44, 6.048], [3.986, 0.092, 6.294], [6.882, 9.568, 9.943], [1.427, 7.761, 6.219], [8.323, 10.082, 7.25], [5.883, 4.699, 12.6], [2.899, 6.198, 12.561], [5.176, 6.732, 6.286], [1.083, 5.178, 8.872], [6.45, 5.825, 8.403], [5.37, 0.556, 8.433], [7.668, 1.831, 20.469], [6.016, 4.001, 16.881], [7.487, 4.244, 22.71], [1.753, 7.769, 17.985], [3.842, 0.855, 16.882], [9.358, 2.861, 20.361], [7.488, 8.025, 24.089], [0.492, 6.778, 22.508], [3.987, 4.249, 22.72], [5.738, 5.36, 22.994], [3.986, 8.028, 24.095], [9.714, 7.798, 19.379], [5.738, 0.116, 23.002], [0.488, 4.248, 22.72], [9.237, 1.479, 24.482], [8.785, 0.73, 17.162], [2.236, 1.484, 24.489], [3.987, 2.78, 24.113], [5.738, 1.481, 24.48], [0.578, 6.734, 20.455], [7.828, 7.101, 20.175], [2.25, 0.375, 20.922], [2.238, 9.176, 24.526], [2.237, 3.928, 24.533], [4.043, 3.379, 18.841], [10.1, 9.101, 16.886], [9.234, 3.924, 24.531], [0.49, 9.502, 22.71], [3.98, 1.53, 22.526], [5.963, 8.09, 20.473], [2.236, 6.733, 24.473], [3.829, 5.993, 18.68], [7.486, 1.526, 22.524], [0.592, 0.31, 18.878], [2.283, 10.213, 17.059], [5.793, 2.885, 20.669], [5.423, 5.515, 20.823], [5.884, 4.299, 19.135], [7.288, 2.764, 18.669], [3.975, 6.778, 22.509], [7.68, 2.55, 16.707], [0.489, 8.026, 24.094], [5.74, 9.172, 24.521], [2.238, 0.122, 23.007], [7.488, 9.499, 22.703], [2.293, 5.524, 20.765], [7.514, 9.066, 18.811], [3.986, 9.503, 22.71], [2.298, 9.669, 19.181], [0.487, 2.779, 24.114], [3.879, 1.992, 20.422], [9.239, 6.729, 24.461], [0.335, 1.576, 20.445], [9.237, 5.36, 22.993], [2.237, 5.366, 22.998], [4.114, 7.075, 20.396], [5.872, 0.324, 20.549], [5.74, 3.926, 24.532], [3.454, 2.257, 15.642], [2.197, 8.112, 20.534], [5.736, 6.732, 24.46], [0.489, 1.531, 22.527], [7.487, 2.777, 24.11], [1.97, 2.883, 20.189], [9.127, 0.382, 20.907], [9.236, 9.169, 24.519], [9.27, 5.875, 20.983], [0.616, 4.04, 15.895], [9.239, 0.116, 23.003], [7.253, 5.776, 18.957], [7.486, 6.772, 22.506], [2.315, 4.496, 18.932], [1.941, 9.293, 14.108], [2.466, 7.777, 15.22], [4.656, 10.086, 15.544], [6.593, 1.413, 15.506], [10.389, 7.118, 17.508], [1.756, 3.75, 14.351], [4.227, 8.74, 18.898], [0.472, 5.508, 18.768], [10.202, 6.039, 15.733], [4.778, 6.2, 12.05], [6.968, 5.343, 14.928], [8.337, 6.68, 15.123], [4.996, 6.455, 16.225], [7.28, 9.3, 15.839], [9.175, 3.437, 15.868], [0.4, 0.559, 16.795], [8.373, 9.336, 17.243], [3.657, 0.76, 18.918], [3.17, 6.872, 16.808], [5.81, 9.554, 19.29], [4.398, 4.415, 14.691], [5.84, 0.192, 17.65], [0.964, 2.497, 17.113], [2.15, 5.076, 16.872]]}, "structure_after_r2SCAN": {"cell_angstrom": [10.5, 10.5, 30.0], "elements": "O O Si Si Si Si O Si O O O Si O O O O O O O O Si Si Si Si O O O O O O O Si O O O O O O Si O Si O O O Si Si Si Si O O Si Si Si O O O Si O O O O O O Si Si Si O O O O O O Hf O O O Hf O Hf O O Hf Hf O Hf O O O O Hf O Hf Hf O O O O O O O O O O O O O O O O Hf O O Hf Hf O Hf O O O O Hf Hf Hf O Hf Hf Hf Hf O O O O O O Hf O O O O Hf Hf O O Hf Sn O O O Sn O O O O Sn O Sn O O O Sn Ge O Sn Ge O O O O", "tags": "010000111110011101010010010000100010011011011011111011111011000100110000112111222221222122211122112221212111111212222112121212211211222112112121111111111111111111111111", "positions_angstrom": [[1.488, 1.186, 7.267], [3.741, 1.085, 10.652], [5.208, 3.607, 6.611], [2.001, 6.512, 8.832], [0.108, 1.765, 7.961], [2.524, 10.424, 7.041], [0.007, 3.267, 11.592], [7.705, 0.848, 11.969], [3.498, 2.386, 12.915], [0.626, 0.116, 14.7], [7.184, 2.322, 12.415], [10.142, 4.735, 8.261], [2.964, 9.984, 8.56], [7.208, 10.084, 12.92], [5.188, 9.376, 9.994], [8.212, 7.242, 16.835], [0.076, 7.246, 5.467], [8.264, 7.685, 13.42], [6.92, 10.474, 6.48], [3.221, 10.208, 12.937], [5.449, 0.636, 6.813], [6.545, 5.991, 6.753], [3.168, 3.174, 14.297], [3.738, 6.014, 6.476], [5.057, 3.62, 8.227], [6.658, 3.817, 10.237], [7.717, 6.801, 5.997], [5.443, 2.107, 6.134], [2.614, 6.814, 5.643], [1.752, 9.341, 6.109], [2.117, 7.154, 10.295], [5.653, 4.68, 9.291], [9.348, 0.839, 7.452], [1.266, 7.563, 7.836], [7.41, 8.405, 10.955], [9.539, 5.99, 7.441], [3.376, 6.123, 8.061], [5.674, 7.702, 12.809], [9.773, 4.65, 11.214], [9.103, 8.836, 6.582], [7.108, 8.462, 12.551], [0.16, 1.629, 9.564], [10.342, 3.314, 7.481], [9.324, 0.903, 11.827], [6.999, 3.835, 11.825], [9.23, 7.217, 6.397], [2.978, 1.068, 12.11], [5.401, 4.96, 15.596], [4.612, 5.491, 10.224], [9.307, 4.588, 9.651], [0.067, 1.715, 11.181], [4.172, 0.146, 9.438], [1.565, 6.827, 11.806], [8.384, 4.693, 12.072], [0.265, 5.844, 11.666], [1.087, 8.16, 12.568], [5.969, 10.314, 15.803], [7.96, 9.428, 8.677], [1.4, 1.103, 11.808], [7.116, 0.538, 10.507], [6.523, 4.466, 6.185], [3.907, 4.44, 6.048], [3.986, 0.092, 6.294], [6.851, 9.545, 9.911], [1.427, 7.761, 6.219], [8.323, 10.082, 7.25], [5.804, 4.587, 12.577], [2.858, 6.149, 12.556], [5.176, 6.732, 6.286], [1.083, 5.178, 8.872], [6.45, 5.825, 8.403], [5.37, 0.556, 8.433], [7.481, 1.671, 20.299], [5.849, 3.888, 16.76], [7.287, 4.097, 22.539], [1.556, 7.671, 17.818], [3.668, 0.741, 16.742], [9.162, 2.71, 20.201], [7.288, 7.878, 23.918], [0.292, 6.631, 22.336], [3.787, 4.103, 22.548], [5.538, 5.213, 22.822], [3.785, 7.881, 23.923], [9.528, 7.677, 19.224], [5.538, -0.031, 22.83], [0.287, 4.102, 22.548], [9.037, 1.332, 24.31], [8.607, 0.611, 16.997], [2.036, 1.337, 24.318], [3.787, 2.633, 23.942], [5.537, 1.334, 24.308], [0.384, 6.602, 20.29], [7.637, 6.961, 20.008], [2.052, 0.23, 20.756], [2.037, 9.029, 24.354], [2.037, 3.781, 24.361], [3.869, 3.272, 18.722], [9.919, 8.984, 16.701], [9.034, 3.777, 24.36], [0.29, 9.356, 22.538], [3.78, 1.384, 22.355], [5.775, 7.956, 20.297], [2.036, 6.586, 24.301], [3.6, 5.878, 18.545], [7.286, 1.379, 22.353], [0.406, 0.166, 18.712], [2.109, 10.107, 16.901], [5.628, 2.74, 20.521], [5.237, 5.378, 20.657], [5.726, 4.149, 18.988], [7.112, 2.606, 18.505], [3.775, 6.632, 22.337], [7.512, 2.44, 16.544], [0.289, 7.879, 23.923], [5.539, 9.025, 24.35], [2.037, -0.025, 22.836], [7.287, 9.352, 22.532], [2.073, 5.37, 20.609], [7.336, 8.934, 18.642], [3.785, 9.356, 22.538], [2.116, 9.534, 19.023], [0.287, 2.632, 23.942], [3.702, 1.86, 20.264], [9.038, 6.582, 24.29], [0.146, 1.435, 20.277], [9.037, 5.213, 22.822], [2.037, 5.219, 22.827], [3.933, 6.947, 20.239], [5.665, 0.175, 20.38], [5.54, 3.779, 24.36], [3.3, 2.216, 15.587], [2.018, 7.971, 20.373], [5.535, 6.585, 24.288], [0.289, 1.384, 22.355], [7.287, 2.63, 23.938], [1.777, 2.735, 20.022], [8.939, 0.228, 20.733], [9.036, 9.022, 24.348], [9.077, 5.736, 20.81], [0.45, 3.925, 15.751], [9.039, -0.031, 22.831], [7.08, 5.639, 18.792], [7.285, 6.626, 22.334], [2.117, 4.354, 18.779], [1.871, 9.243, 14.012], [2.377, 7.701, 15.098], [4.465, 9.995, 15.379], [6.419, 1.296, 15.365], [10.211, 7.01, 17.355], [1.615, 3.662, 14.227], [4.037, 8.61, 18.723], [0.278, 5.389, 18.587], [10.076, 5.93, 15.576], [4.738, 6.13, 12.061], [6.808, 5.254, 14.834], [8.219, 6.539, 14.969], [4.857, 6.37, 16.178], [7.087, 9.174, 15.687], [8.997, 3.352, 15.724], [0.221, 0.441, 16.644], [8.194, 9.219, 17.074], [3.473, 0.635, 18.766], [2.996, 6.751, 16.682], [5.629, 9.415, 19.104], [4.23, 4.382, 14.611], [5.65, 0.041, 17.494], [0.768, 2.386, 16.979], [1.985, 4.95, 16.725]]}, "run_times": ["melt and quench of 2 cells with the learned potential PET-MAD, 64 runs (168 atoms): 3,478 to 8,667 s each on 4 vCPUs (AMD EPYC).", "r²SCAN relaxation, 128 runs (168 atoms): 98 to 833 s each on 16 vCPUs (AMD EPYC, Intel Xeon).", "HSE06 single point, 4 runs (168 atoms): 520 to 907 s each on 16 vCPUs (AMD EPYC, Intel Xeon)."]}